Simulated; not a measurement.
{"formula": "Rb3TlV2O8", "space_group": "P-3m1", "property": "spin–orbit splittings at the band edges", "method": {"name": "r²SCAN with spin–orbit coupling", "program": "dft", "known_error": "In our tests on 11 semiconductors with no atom heavier than tellurium, r²SCAN's split-off energies were typically 5% under the measured ones (in Carrier and Wei, arXiv:cond-mat/0403409), while its gaps are usually too narrow, and its spin splittings have had only one test against measurement (Sakano et al., arXiv:1205.3005)."}, "notes": ["The bands, and so the gap, were made self-consistent with spin–orbit coupling, with no atom moved.", "The crystal has an inversion, which with time reversal keeps every level twofold, so no band's spins are split.", "The remaining notes are on the crystal's structure and ground state.", "In a chromate or an alkali metal's vanadate, the gap in r²SCAN can be too wide, as four were by 15 to 23% in our tests."], "structure": {"cell": {"a": 5.961, "c": 7.793}, "sites": [["Rb", "1a", 0, 0, 0], ["Rb", "2d", "1/3", "2/3", 0.3071], ["Tl", "1b", 0, 0, 0.5], ["V", "2d", "1/3", "2/3", 0.7452], ["O", "2d", "1/3", "2/3", 0.9563], ["O", "6i", 0.1747, 0.8253, 0.6714]], "relaxed_in": "r²SCAN", "starting_structure": "a calculated one from the Alexandria database"}, "values": {"r²SCAN_gap_without_the_coupling_eV": 2.98, "r²SCAN_gap_with_the_coupling_eV": 2.99, "valence_top_at": "A", "conduction_bottom_at": "M", "valence_spin_splitting_meV": 0, "valence_spin_splitting_coefficient_α_eV_Å": 0, "conduction_spin_splitting_meV": 0, "conduction_spin_splitting_coefficient_α_eV_Å": 0}, "ground_state": {"method": "r²SCAN", "program": "dft", "energy_above_hull_meV_per_atom": 6, "magnetic_order": "none"}, "notes_on_the_results": {"notes": ["Without the coupling, neither edge is a threefold level that lies clear of the other bands, so no split-off energy is given."]}, "run_times": {"this_property": ["r²SCAN+SOC single point with band energies (14 atoms, 36 k-points, with a search for the band edges over many further k-points): 5 s on 16 vCPUs (AMD EPYC)."]}}